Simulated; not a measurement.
{"material": "amorphous Ge₂₃Sb₂₃Te₅₄", "nominal_atomic_percent": {"Ge": 23.0, "Sb": 23.0, "Te": 54.0}, "how_its_cells_were_made": "A learned potential (a NEP) cooled 6 melts of about 100 atoms (starting temperature 1200 K) at 0.7 to 6.3 K/ps, under 0.3 GPa, and another, PET-MAD, annealed them. VASP, in r²SCAN+rVV10 without spin, then relaxed each glass's atoms and volume at 0 K. The melts were cooled under a load, which was chosen to bring six trial glasses near their measured densities. So fast a quench leaves more disorder than a real glass has, and the composition may really crystallise or unmix.", "cell": "Number 5 of 6. One cell's values scatter about the glass's.", "atoms_in_the_cell": {"Ge": 22, "Sb": 22, "Te": 52}, "structure": {"method": "A learned potential's quench, last relaxed in r²SCAN+rVV10 by our DFT code.", "cubic_cell_side_angstrom": 14.596, "positions_angstrom": {"Ge": [[12.62, 0.5, 8.5], [6.45, 0.47, 0.39], [12.44, 12.46, 0.63], [3.21, 0.3, 13.02], [13.47, 11.15, 11.76], [3.4, 7.05, 11.8], [7.19, 10.86, 5.8], [10.89, 8.32, 10.78], [2.59, 3.87, 5.07], [7.04, 11.25, 3.31], [8.9, 6.45, 1.06], [7.11, 10.99, 12.16], [0.29, 13.26, 10.68], [14.3, 8.67, 9.09], [13.48, 4.11, 5.93], [0.44, 6.66, 2.84], [1.45, 1.47, 7.99], [5.2, 1.42, 6.48], [10.04, 6.94, 4.44], [3.53, 9.75, 4.29], [1.25, 9.68, 0.49], [3.6, 3.83, 14.07]], "Sb": [[5.2, 9.76, 9.16], [3.21, 0.4, 2.23], [1.06, 10.45, 5.24], [2.71, 11.0, 8.35], [11.39, 9.84, 4.7], [1.06, 13.13, 2.63], [12.31, 1.37, 12.75], [13.85, 0.67, 3.62], [4.0, 4.09, 9.16], [7.97, 7.75, 13.49], [8.71, 1.24, 9.67], [4.14, 13.22, 6.85], [13.14, 2.53, 10.16], [11.64, 3.68, 1.75], [13.98, 6.95, 12.44], [8.65, 13.88, 13.91], [8.3, 4.23, 7.21], [10.2, 13.48, 6.14], [0.97, 7.9, 6.75], [7.14, 3.98, 3.3], [4.31, 6.78, 1.64], [7.24, 6.78, 10.05]], "Te": [[6.7, 0.96, 3.01], [10.55, 13.57, 9.2], [3.92, 7.17, 9.12], [11.48, 12.73, 12.68], [14.38, 3.63, 3.26], [6.69, 3.94, 10.09], [7.86, 1.2, 6.65], [10.34, 3.53, 9.18], [11.74, 1.43, 6.25], [8.57, 3.84, 0.79], [0.88, 1.22, 11.26], [2.85, 12.61, 10.65], [10.0, 10.57, 2.4], [13.07, 6.8, 5.91], [0.59, 12.5, 14.51], [4.57, 12.38, 4.19], [12.46, 10.59, 9.3], [5.43, 2.03, 13.07], [14.42, 9.51, 2.83], [1.77, 6.34, 0.41], [12.62, 4.13, 13.76], [7.77, 10.95, 0.03], [9.99, 4.3, 4.84], [0.05, 13.49, 8.01], [1.18, 8.91, 11.33], [5.65, 6.03, 13.52], [9.49, 6.03, 11.76], [9.6, 10.36, 6.82], [1.98, 1.02, 5.34], [8.71, 10.06, 10.38], [1.22, 4.39, 7.38], [13.03, 6.41, 9.79], [11.92, 0.53, 1.45], [7.44, 7.11, 3.15], [6.91, 13.55, 11.65], [8.78, 13.31, 2.98], [5.47, 8.8, 5.96], [4.52, 13.25, 0.31], [11.96, 8.83, 13.24], [1.74, 1.84, 0.2], [2.75, 6.83, 4.27], [4.46, 3.9, 2.19], [5.19, 4.11, 6.11], [4.8, 9.84, 12.03], [9.48, 1.83, 12.52], [11.39, 6.75, 2.01], [6.65, 12.44, 7.88], [4.09, 1.18, 9.08], [12.62, 12.39, 5.12], [2.25, 4.56, 11.45], [8.66, 7.06, 7.68], [3.71, 9.9, 1.57]]}}, "density": {"method": "The volume that VASP's r²SCAN+rVV10 gave after the learned potential's quench.", "known_error": "It was about 4% under the measured density in 32 chalcogenide glasses and films.", "g_per_cm3": 5.83}, "thermal_conductivity": {"method": "Calculated by the harmonic theory of Allen and Feldman, in r²SCAN+rVV10 without spin, by our plane-wave PAW DFT code. That relaxed the cell's atoms again at its volume, to 0.003 eV/Å, and found its force constants by perturbation theory, at 300 eV and Γ. They were interpolated to 4×4×4 wavevectors. The long-ranged forces of the Born charges are left out in this cell, where the filled and empty levels at that k-point, which may be a defect's, lie within 0.5 eV, and the levels there are smeared by 0.05 eV. A mode's diffusivity sums its couplings to the others by the heat flux, and we gave that sum's delta function a Gaussian's standard deviation of 0.3 meV, which is four spacings of the lower half of the modes. The modes have Bose–Einstein statistics, and the structure is frozen at every temperature. Anharmonicity, the long free paths of sound waves, any electrons' heat and a film's interfaces are left out.", "known_error": "It usually reads low, and it failed its check on changes. For about 35 chalcogenide glasses and films at room temperature, it gave a median of about 0.75 of the measured value, and 0.6 to 1.15 for eight in ten. Most bulk selenides read about 0.7, as did Ge₂Sb₂Te₅, the best-measured film, while one laboratory's films and two Te-rich glasses mostly read high. It followed the changes among bulk Ge–Ga–Se glasses, but among like tellurides it did worse than assuming none. Other temperatures are unchecked, and many such glasses soften or crystallise below 600 K.", "cautions": ["Some of these results are doubtful; see the notes after them."], "at_300_k_w_per_m_k": 0.191, "along_x_y_and_z_at_300_k_w_per_m_k": [0.181, 0.211, 0.18], "by_temperature_w_per_m_k": {"100 K": 0.179, "150 K": 0.186, "200 K": 0.189, "250 K": 0.19, "300 K": 0.191, "400 K": 0.191, "500 K": 0.192, "600 K": 0.192}, "notes_on_the_results": {"cautions": ["In this cell, some interpolated modes away from Γ are imaginary, and are left out."]}}, "notes_on_the_results": {"remarks": ["5 of the 6 melts showed Bragg peaks at first, and ended amorphous only when cooled again, faster."]}, "run_times": ["r²SCAN+rVV10 relaxation, perturbation theory and Allen–Feldman sums in our DFT code (96 atoms): 948 s on 16 vCPUs (AMD EPYC)."]}